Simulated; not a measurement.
{"formula": "Ba2TiO3(TeO3)", "space_group": "R3", "property": "spin–orbit splittings at the band edges", "method": {"name": "r²SCAN with spin–orbit coupling", "program": "dft", "known_error": "In our tests on 11 semiconductors with no atom heavier than tellurium, r²SCAN's split-off energies were typically 5% under the measured ones (in Carrier and Wei, arXiv:cond-mat/0403409), while its gaps are usually too narrow, and its spin splittings have had only one test against measurement (Sakano et al., arXiv:1205.3005)."}, "notes": ["The bands, and so the gap, were made self-consistent with spin–orbit coupling, with no atom moved.", "Coordinates of k are in the reciprocal axes of the conventional cell.", "The remaining notes are on the crystal's structure and ground state.", "The gap in r²SCAN is typically 20 to 30% too narrow, by our tests."], "caution": "Some of these results are doubtful; see the notes after them.", "values": {"r²SCAN_gap_without_the_coupling_eV": 2.71, "r²SCAN_gap_with_the_coupling_eV": 2.67, "valence_top_at": "zone-boundary point k = (0, 0, 1.5)", "conduction_bottom_at": "near k = (0.02, 0.02, 0)", "valence_spin_splitting_meV": 0, "valence_spin_splitting_coefficient_α_eV_Å": "under 0.05", "conduction_spin_splitting_meV": 18, "conduction_spin_splitting_coefficient_α_eV_Å": 0.2}, "structure": {"cell": {"a": 5.92, "c": 15.01}, "sites": [["Ba", "3a", 0, 0, 0], ["Ba", "3a", 0, 0, 0.4925], ["Ti", "3a", 0, 0, 0.7446], ["Te", "3a", 0, 0, 0.2422], ["O", "9b", 0.1521, 0.8125, 0.842], ["O", "9b", 0.1506, 0.3578, 0.3545]], "relaxed_in": "r²SCAN", "starting_structure": "a calculated one from the Alexandria database"}, "ground_state": {"method": "r²SCAN", "program": "dft", "energy_above_hull_meV_per_atom": 102, "magnetic_order": "none"}, "notes_on_the_results": {"notes": ["Without the coupling, the conduction edge at Γ has three levels within 281 meV. With it, the second pair of levels there lies 281 meV higher than the first, and the third 346 meV higher. The closest fit to one threefold level has a split-off energy of 136 meV. That doesn't count as a value, since unrelated levels can fit an energy so far under their spread by chance.", "Without the coupling, the valence edge isn't a threefold level that lies clear of the other bands, so it gets no split-off energy.", "Spins at the valence edge: the band's two branches lie within 1 meV of each other. Near the zone-boundary point k = (0, 0, 1.5) they have no splitting that is linear in k, or one with a coefficient under 0.05 eV Å. The fit gives about 0.035, which is too small to be resolved here.", "Spins at the conduction edge: the band's two branches lie 18 meV apart. The edge lies 0.044 Å⁻¹ from Γ, where time reversal makes them meet, and 3.1 meV lower than the band there. Near Γ they part by 2αk, with a linear coefficient α of 0.20 eV Å across [0 0 1] and next to nothing along it. The spins mix Rashba's pattern with a radial one. Their component along any one axis makes up at most 50% of their squared length, with each direction of k weighted by its splitting squared. Rashba's pattern makes up 62% of the spins' squared length, with the same weights."]}, "run_times": {"this_property": ["r²SCAN+SOC single point with band energies (10 atoms, 4×4×4 k-mesh, with a search for the band edges over many further k-points): 14 s on 16 vCPUs (AMD EPYC)."]}}